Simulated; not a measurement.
{"formula": "Ca5Ir3O12", "space_group": "P-62m", "property": "relaxed structure and formation energy", "method": {"name": "r²SCAN", "program": "Our DFT code, and our DFT code for spin–orbit coupling, in r²SCAN's locally collinear form", "known_error": "On oxides and halides in our tests, it missed measured formation enthalpies by 0.07 eV per atom and volumes by 1% on average. Its competing phases and elements may have used any of our builds. Put on one zero, their energies agreed within 0.13 meV per atom in nine of ten, but about one magnetic run in fifty ended in another state."}, "notes": ["A learned potential took the relaxation's first steps, and DFT finished it. No distortion of lower symmetry was looked for, except any that an order of spins or orbitals brings, so the crystal may be unstable against one.", "The values with spin–orbit coupling rest on a further run, with no atom moved and the spins started along c. All the others leave it out. In our tests on six compounds, our DFT code and VASP differed by 0.01 eV per atom on average in the coupling's effect on the formation energy.", "The hull is built from a list of measured and predicted phases of these elements, in the same method. Most of those were relaxed by a learned potential and then loosely by DFT, which in a few left the potential's cell as it was.", "In our tests the cohesive energies of 22 transition metals missed by 0.4 eV per atom on average, and a compound carries its elements' errors in proportion.", "The states at the Fermi level are averaged over about 0.1 eV.", "A label such as Ca1 counts that element's sites, in the structure's order.", "The formation energy is relative to fcc Ca, fcc Ir and O₂ molecules.", "Our list of phases has no other structure of this formula, so none was compared.", "Without a U, r²SCAN can turn an insulating oxide or halide with moments into a metal.", "The magnetic orders were compared without spin–orbit coupling, which is strong on Ir, and can change which is lowest.", "r²SCAN can give a metal moments that are too large, or that the real one lacks, and can choose the wrong order."], "caution": "Some of these results are doubtful; see the notes after them.", "values": {"formation_energy_eV_per_atom": -2.159, "energy_above_hull_meV_per_atom": 0, "cohesive_energy_eV_per_atom": 5.45, "band_gap_eV": 0.0, "states_at_fermi_level_per_eV_per_atom": 0.15, "unenhanced_sommerfeld_coefficient_mJ_per_K2_per_mol_of_atoms": 0.35, "density_g_per_cm3": 6.57, "volume_Å3_per_atom": 12.24, "magnetic_order": "ferrimagnetic", "kind_of_order_is_decided_in_this_method": false, "net_moment_μB_per_formula_unit": 1.66, "formation_energy_with_spin_orbit_eV_per_atom": -2.179, "band_gap_with_spin_orbit_eV": 0.0, "states_at_fermi_level_with_spin_orbit_per_eV_per_atom": 0.14, "dimensions_of_bonding": 3, "is_polar": false, "nearest_neighbours_Å": {"Ir–O": 1.95, "Ca–O": 2.38}, "neighbours": {"Ca1": "9 O (6 at 2.42 and 3 at 2.73 Å)", "Ca2": "7 O at 2.38 Å", "Ir": "6 O (2 at 1.95, 2 at 2.02 and 2 at 2.03 Å) [IrO₆ octahedron, angles 75 to 105°]", "O1": "2 Ir at 2.02 Å (105° apart) and 3 Ca (1 at 2.38 and 2 at 2.73 Å)", "O2": "2 Ir at 2.03 Å (104° apart) and 2 Ca at 2.38 Å", "O3": "1 Ir at 1.95 Å and 4 Ca (2 at 2.38 and 2 at 2.42 Å)"}, "shortest_distances_of_other_pairs_Å": {"Ca–Ca": 3.21, "Ir–Ir": 3.21, "Ca–Ir": 3.33}, "lowest_mixture_of_other_formulas": [{"formula": "CaIrO3", "space_group": "Cmcm", "share_of_atoms": 0.5, "formation_energy_eV_per_atom": -1.9, "structure_is_from": "the Materials Project"}, {"formula": "Ca3IrO6", "space_group": "R-3", "share_of_atoms": 0.5, "formation_energy_eV_per_atom": -2.364, "structure_is_from": "OQMD"}], "energy_above_that_mixture_meV_per_atom": -27}, "structure": {"cell": {"a": 9.393, "c": 3.205}, "sites": [["Ca", "2c", "1/3", "2/3", 0], ["Ca", "3f", 0.285, 0, 0], ["Ir", "3g", 0.6683, 0, 0.5], ["O", "3f", 0.5381, 0, 0], ["O", "3f", 0.8018, 0, 0], ["O", "6k", 0.2058, 0.4452, 0.5]], "relaxed_in": "r²SCAN", "before_relaxation": {"source": "a calculated one from the Open Quantum Materials Database", "space_group": "P-62m", "cell": {"a": 9.339, "c": 3.208}, "sites": [["Ca", "2c", "1/3", "2/3", 0], ["Ca", "3f", 0.2864, 0, 0], ["Ir", "3g", 0.6699, 0, 0.5], ["O", "3f", 0.5417, 0, 0], ["O", "3f", 0.8032, 0, 0], ["O", "6k", 0.2008, 0.4465, 0.5]]}}, "notes_on_the_results": {"notes": ["Through its 9 O, Ca1 shares faces with 5 Ca, edges with 6 Ir, and corners with 9 Ca. Through its 7 O, Ca2 shares faces with 2 Ca, edges with 2 Ca and 4 Ir, and corners with 6 Ca and 2 Ir. Through its 6 O, Ir shares edges with 8 Ca and 2 Ir, and corners with 2 Ca.", "The relaxed crystal is itself among the listed phases, one from OQMD.", "The magnetic order is undecided, since the lowest states are too close to rank with confidence.", "It has no gap, as the valence and conduction bands overlap, by at least 0.49 eV.", "With spin–orbit coupling it has no gap, as the valence and conduction bands, of both spins together, overlap by at least 0.51 eV. Without it there is none, as they overlap by at least 0.48 eV. The two overlaps come from different k-points, so a change in them needn't all be the coupling's.", "With spin–orbit coupling, Ir's spin density can point many ways within each atom, and r²SCAN has no unique form for that. The run with it takes the locally collinear form, which follows the spin's direction at each point. The gap and Ir's spin can depend strongly on that choice, and on the code. The projected form, which is our DFT code's default and takes only the spin along one axis, tends to give narrower gaps, and the multicollinear form wider ones. None is known to be the most accurate. We haven't tested this form's energies or densities of states against another code."]}, "run_times": {"relaxation_and_ground_state": ["Our DFT code, r²SCAN single point, 11 runs: from 16 s (20 atoms, 160 k-points, light settings) to 4.2 min (40 atoms, 288 k-points, spin-polarised) on 4 vCPUs, summing to 16 min.", "Our DFT code, r²SCAN single point, 4 runs (40 atoms, spin-polarised): from 32 s (80 k-points, light settings) to 2.5 min (288 k-points) on 16 vCPUs (Intel Xeon), summing to 6.6 min.", "Our DFT code, r²SCAN single point (20 atoms, 576 k-points, spin-polarised): 5 s on one H100 GPU.", "Our DFT code, r²SCAN relaxation, 2 runs (20 atoms, 192 k-points, 5 steps): 38 s and 70 s (spin-polarised) on 4 vCPUs (Intel Xeon 6975P-C).", "Our DFT code, r²SCAN relaxation, 2 runs (40 atoms, 96 k-points, spin-polarised, 5 steps): 5 to 6 s each on one H100 GPU.", "Our DFT code, r²SCAN single point with band energies (20 atoms, 576 k-points, bands at 204 k-points, spin-polarised): 91 s on 16 vCPUs (Intel Xeon).", "Our DFT code, r²SCAN single point with band energies, 2 runs (20 atoms, 576 k-points, spin-polarised): 5 s (bands at 21 k-points) and 5 s (bands at 36 k-points) on one H100 GPU.", "Our DFT code, r²SCAN single point with band energies (20 atoms, 81 k-points, bands at 19 k-points, with the density of states on a finer mesh, spin-polarised): 7.0 min on 4 vCPUs (Intel Xeon).", "Our DFT code, r²SCAN+SOC single point with band energies (20 atoms, 81 k-points, bands at 19 k-points, with a search for the band edges over many further k-points, with the density of states on a finer mesh): 1.8 h on 4 vCPUs (Intel Xeon).", "Together these used 11 vCPU-hours and 25 s of an H100."]}}